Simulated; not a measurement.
{"film": "hydrogenated amorphous silicon carbonitride (SiCN:H) with 39% H", "guest": "Pt", "method": "Plane-wave PAW DFT in our DFT code, at Γ, in fixed periodic cells with one added atom of the guest. Many starts were proposed by a learned potential, and r²SCAN found every structure here, with a cutoff of 330 eV, coarse grids and a held total spin. Energies are single points at those structures, with a free spin and the program's search for lower electronic states, in r²SCAN, r²SCAN+rVV10 and PBEsol at 570 eV, and in HSE06 and DD-PBE0 at 510 eV. (The cutoffs are smooth, and the program's warnings quote their upper ends, 10% higher.) Another method may prefer another site, spin or path than r²SCAN's. DD-PBE0 is PBE0 with 1/ε∞ of exact exchange, here 0.3. A full shell with a wide gap was tested for a magnetic state only in r²SCAN. There is no spin–orbit coupling, and no thermal or zero-point term. A cell's highest filled and lowest empty Kohn–Sham levels are given where they lie at the guest, shifted for its images, which can put them outside the gap.", "cells": "The film is modelled by 5 periodic cells, with no surface, which were chosen from 12 for a low energy and a wide gap. Each was built from chosen groups, with no dangling bond, by Wooten, Winer and Weaire's bond switching on our own rough springs, at a chosen 1.9 g/cm³, so its chemistry is assumed, and a deposited film has more defects. The learned potential PET-MAD-S 1.6 then relaxed each, with or without a brief anneal, and kept whichever of 50 or more local disturbances lowered it, and r²SCAN+rVV10 relaxed it to zero stress. This record uses 4 of them.", "check_against_measurements": "We found no measured energy of solution or charge level to check these against. Ten ions' bonds in silica, two silicate glasses and As₂Se₃ were a mean of 3.7% from those in X-ray absorption, and mostly too long, which missed our mark of 3%. The measured ions have compensating charges nearby, which these lack, and six are in a glass of another composition.", "known_errors": "Cells scatter by a median 0.14 eV, and in 10 trials another seed's first search moved the stablest energy by a mean of 0.15 eV (each about 6% of a typical one), and at worst by 0.65 eV. In cells four times as large, 9 energies at charge +1 moved by a mean of 0.02 eV (about 1%), 16 at +2 by 0.10 eV (2%), and 10 at higher charges by 0.25 eV (5%), and at worst by 0.53 eV. About a tenth of charged sites have a potential that is centred away from the guest, and can be further off. VASP's r²SCAN, at the same structures, differed from 21 energies of solution by a mean of 0.04 eV (1.5%). A search twice as hard found a site over 0.1 eV lower for 16 of 81 charges, and ended that much higher for 3. Real films have rarer and deeper sites, and other defects, than a few small cells do, and their density may differ.", "film_alone": {"atoms_in_a_cell": {"Si": 36, "N": 22, "C": 28, "H": 54}, "density_g_per_cm3": 1.89, "r²SCAN_permittivity_at_Γ_as_a_median_of_three_cells": {"static": 4.92, "optical": 3.31}, "gap_at_Γ_eV": {"r²SCAN": 4.04, "r²SCAN+rVV10": 3.95, "PBEsol": 3.52, "HSE06": 4.76, "DD-PBE0": 5.89}}, "definitions": "An energy of solution is that of moving one atom from its own crystal (fcc Pt, relaxed in each semilocal method on a dense mesh), or from the vacuum, to the lowest site found in a cell. Any electrons go to or from the middle of that method's gap. A real contact sets another Fermi level, and each eV higher adds the charge × 1 eV, so a negative energy needn't mean that the metal dissolves. A charge is the whole cell's, and needn't be the guest's oxidation state. Its images are corrected by Kumagai and Oba's scheme. Charges from −1 to +3 were tried. A learned potential relaxed over 100 starts in a cell, in its voids and its bonds, and at each charge r²SCAN relaxed the lowest few and some others. In cell 1 r²SCAN also started from low sites found there for Ca. The guest replaces no atom, so a slow reaction with the film could end lower. A charge has values only if r²SCAN leaves no loose electron, hole or spin in the film in at least half of the cells, though the film's own bonds may take up or give a pair of electrons. A level under 0 or over the gap lies in a band. Two of the film's atoms count as bonded up to 0.33 Å over their covalent radii's sum, unless both are Si, Ge, B or P and they share two or more N, O or C neighbours. A bond is listed as broken or made only if their distance also changes by over 0.5 Å, and a metal's contacts with metals, Si or Ge aren't listed.", "stablest_charge_at_mid-gap": {"r²SCAN": "0", "r²SCAN+rVV10": "0", "PBEsol": "0", "HSE06": "0", "DD-PBE0": "0"}, "its_mean_energy_of_solution_eV": {"from_its_crystal": {"r²SCAN": 0.61, "r²SCAN+rVV10": 0.68, "PBEsol": 0.76}, "from_the_free_atom": {"r²SCAN": -5.06, "r²SCAN+rVV10": -5.43, "PBEsol": -5.66, "HSE06": -4.4, "DD-PBE0": -4.3}}, "references'_moments_μB": {"the_free_atom": 2.0}, "mean_charge_levels_over_the_valence_edge_eV": {"r²SCAN": {"+3/+2": -1.18, "+2/0": 0.42, "0/−1": 3.05}, "r²SCAN+rVV10": {"+3/+2": -1.18, "+2/0": 0.44, "0/−1": 3.03}, "PBEsol": {"+3/+2": -1.2, "+2/0": 0.42, "0/−1": 2.86}, "HSE06": {"+3/+2": -0.89, "+2/0": 0.97, "0/−1": 3.68}, "DD-PBE0": {"+3/+2": -0.39, "+2/0": 1.56, "0/−1": 4.31}}, "methods_agree_on": {"the_stablest_charge": true, "the_sign_from_its_crystal": true, "the_sign_from_the_free_atom": true}, "by_charge": {"−1": {"mean_from_its_crystal_eV": {"r²SCAN": 1.64, "r²SCAN+rVV10": 1.73, "PBEsol": 1.85}, "mean_from_the_free_atom_eV": {"r²SCAN": -4.02, "r²SCAN+rVV10": -4.38, "PBEsol": -4.56, "HSE06": -3.09, "DD-PBE0": -2.94}, "r²SCAN_lowest_sites": {"cell 1": {"from_its_crystal_eV": 1.48, "charge_correction_in_that_eV": 0.35, "film's_bonds_changed": {"broken": {"Si–H": 1, "Si–N": 2}, "made": {"Si–N": 1, "N–H": 1}}, "neighbours_Å": "Si 2.23, N 2.31, Si 2.33", "guest's_Bader_charge_e": -1.35, "cell's_moment_μB": 1.0, "guest's_Hirshfeld_moment_μB": 0.44, "highest_filled_level": {"over_the_film's_valence_edge_eV": 3.32, "share_on_the_guest": 0.34}, "lowest_empty_level": {"over_the_film's_valence_edge_eV": 4.3, "share_on_the_guest": 0.32}, "atoms_within_3.6_Å_of_the_guest_xyz": "Si 0.50 1.88 -1.09; N -0.63 -1.99 1.00; Si -1.23 1.28 1.51; H -2.49 -0.09 -0.48; H -0.06 -2.11 1.82; H -0.43 -2.77 0.38; H -0.41 -2.11 -1.90; H -1.77 1.78 -1.74; Si -2.34 -1.61 1.33; N 1.51 2.83 0.16; C -3.11 -0.99 -0.30; H 3.17 0.78 0.48; C -2.11 -0.17 2.54; C -1.22 2.70 -1.56; C -1.26 -2.15 -2.59"}, "cell 2": {"from_its_crystal_eV": 2.16, "charge_correction_in_that_eV": 0.36, "film's_bonds_changed": {"broken": {"Si–N": 1, "Si–H": 1}}, "neighbours_Å": "H 1.58, N 2.15, Si 2.27, Si 2.35, N 2.54", "guest's_Bader_charge_e": -0.87, "cell's_moment_μB": 1.0, "guest's_Hirshfeld_moment_μB": 0.34, "highest_filled_level": {"over_the_film's_valence_edge_eV": 3.35, "share_on_the_guest": 0.24}, "lowest_empty_level": {"over_the_film's_valence_edge_eV": 4.27, "share_on_the_guest": 0.23}, "atoms_within_3.6_Å_of_the_guest_xyz": "H -0.14 -1.31 -0.87; N 0.48 1.73 1.17; Si -1.62 -0.97 1.25; Si -1.31 1.43 -1.33; N 1.76 1.18 -1.39; H -0.28 2.39 1.17; Si 1.82 2.08 0.21; H 1.60 -0.76 2.19; H 2.61 -1.24 -0.21; H 2.61 0.64 -1.55; H -1.09 -0.28 -3.06; H -2.50 -0.54 -2.05; C -1.96 0.21 -2.63; H 0.06 0.76 3.27; C -2.26 -2.56 0.41; N -3.07 0.08 1.55; H -2.53 -2.31 -0.62; N -2.66 2.26 -0.48; H -1.39 -3.23 0.36; C -1.09 -1.63 2.99; H -0.23 -2.28 2.76"}, "cell 3": {"from_its_crystal_eV": 2.15, "charge_correction_in_that_eV": 0.37, "film's_bonds_changed": {"broken": {"Si–C": 1}}, "neighbours_Å": "C 2.08, Si 2.21", "guest's_Bader_charge_e": -0.94, "cell's_moment_μB": 1.0, "guest's_Hirshfeld_moment_μB": 0.48, "highest_filled_level": {"over_the_film's_valence_edge_eV": 2.32, "share_on_the_guest": 0.36}, "lowest_empty_level": {"over_the_film's_valence_edge_eV": 3.46, "share_on_the_guest": 0.39}, "atoms_within_3.6_Å_of_the_guest_xyz": "C 1.22 0.49 1.60; Si -1.75 1.25 -0.53; H 1.45 -0.43 2.15; H 2.15 0.94 1.22; H 2.20 -1.59 -0.06; H -0.26 1.09 -2.50; H 0.11 -2.64 0.89; H 0.52 -1.96 -2.10; Si 0.18 1.62 2.58; H -2.42 1.02 -1.83; H -2.06 -2.52 -0.22; N -1.41 0.93 2.89; N -1.42 2.96 -0.83; C -3.24 1.22 0.67; C -0.47 -3.06 1.72; H -0.21 -2.44 2.59"}, "cell 4": {"from_its_crystal_eV": 0.79, "charge_correction_in_that_eV": 0.38, "film's_bonds_changed": {"broken": {"Si–C": 2}}, "neighbours_Å": "C 2.11, Si 2.24, Si 2.40, C 2.47", "guest's_Bader_charge_e": -0.83, "cell's_moment_μB": 1.0, "guest's_Hirshfeld_moment_μB": 0.39, "highest_filled_level": {"over_the_film's_valence_edge_eV": 2.34, "share_on_the_guest": 0.32}, "lowest_empty_level": {"over_the_film's_valence_edge_eV": 3.14, "share_on_the_guest": 0.36}, "atoms_within_3.6_Å_of_the_guest_xyz": "C 0.94 -0.93 1.65; Si 1.95 0.12 -1.10; Si -1.63 1.77 0.05; C 0.77 1.01 -2.13; H 0.19 -1.51 2.21; H -0.02 -2.74 -1.44; N 1.59 2.00 1.85; Si 1.72 0.44 2.64; H -1.98 2.24 1.44; Si 0.63 2.79 -1.79; Si 2.26 -2.22 1.22; C 3.25 1.07 -0.14; N 2.67 -1.28 -1.86; H 1.62 -3.10 0.21; H -3.07 0.72 -1.65; C -0.84 3.38 -0.79"}}}, "0": {"mean_from_its_crystal_eV": {"r²SCAN": 0.61, "r²SCAN+rVV10": 0.68, "PBEsol": 0.76}, "mean_from_the_free_atom_eV": {"r²SCAN": -5.06, "r²SCAN+rVV10": -5.43, "PBEsol": -5.66, "HSE06": -4.4, "DD-PBE0": -4.3}, "r²SCAN_lowest_sites": {"cell 1": {"from_its_crystal_eV": 0.52, "film's_bonds_changed": {"broken": {"Si–H": 1, "Si–N": 2}, "made": {"Si–N": 1, "N–H": 1}}, "neighbours_Å": "Si 2.27, Si 2.29, N 2.31", "guest's_Bader_charge_e": -1.22, "cell's_moment_μB": 0, "lowest_empty_level": {"over_the_film's_valence_edge_eV": 2.83, "share_on_the_guest": 0.34}, "atoms_within_3.6_Å_of_the_guest_xyz": "Si 0.55 1.91 -1.09; Si -1.19 1.28 1.49; N -0.56 -2.04 0.93; H -2.47 -0.12 -0.51; H 0.00 -2.19 1.76; H -0.38 -2.82 0.31; H -0.33 -2.29 -1.86; H -1.69 1.77 -1.78; Si -2.28 -1.67 1.28; C -1.98 -0.22 2.46; N 1.58 2.81 0.13; C -3.05 -1.03 -0.33; H 3.19 0.74 0.44; C -1.15 2.69 -1.59; H -1.00 -1.16 -3.03; C -1.15 -2.14 -2.56; H -1.29 -0.56 3.25"}, "cell 2": {"from_its_crystal_eV": 0.64, "film's_bonds_changed": {"broken": {"Si–H": 1}}, "neighbours_Å": "H 1.57, N 2.12, Si 2.27", "guest's_Bader_charge_e": -0.6, "cell's_moment_μB": 0, "lowest_empty_level": {"over_the_film's_valence_edge_eV": 3.51, "share_on_the_guest": 0.26}, "atoms_within_3.6_Å_of_the_guest_xyz": "H 0.12 -1.54 -0.32; N 0.01 2.11 0.27; Si -1.74 -0.71 1.26; Si -1.17 2.09 -1.16; H -0.43 2.40 1.13; H 1.52 -0.48 2.18; H 2.55 -0.88 -0.30; N 1.76 1.55 -1.59; H -2.32 -0.02 -1.82; H -0.92 0.23 -2.83; Si 1.74 2.43 -0.05; C -1.77 0.74 -2.37; H -0.03 1.10 3.12; C -2.42 -2.26 0.40; H -1.57 -2.95 0.36; H 2.65 1.11 -1.81; H -2.68 -2.01 -0.63; H -0.37 -1.99 2.78; C -1.21 -1.30 2.98; N -3.12 0.44 1.53"}, "cell 3": {"from_its_crystal_eV": 0.74, "film's_bonds_changed": {"broken": {"Si–C": 1, "Si–H": 1}, "made": {"Si–N": 1}}, "neighbours_Å": "H 1.61, C 2.10, Si 2.19", "guest's_Bader_charge_e": -0.75, "cell's_moment_μB": 0, "highest_filled_level": {"over_the_film's_valence_edge_eV": 0.5, "share_on_the_guest": 0.41}, "atoms_within_3.6_Å_of_the_guest_xyz": "H -0.79 -0.63 -1.25; C 1.24 0.51 1.61; Si -1.71 1.27 -0.50; H 1.48 -0.39 2.18; H 2.17 0.97 1.26; H -0.19 1.05 -2.51; H 2.28 -1.49 -0.16; H -0.23 -2.83 0.59; H 0.75 -2.06 -2.12; Si 0.23 1.63 2.62; H 0.01 -2.29 2.23; H -2.43 1.08 -1.78; N -1.38 2.98 -0.77; N -1.37 0.94 2.94; H -3.18 -1.11 -0.83; C -3.19 1.20 0.72; C -0.50 -3.05 1.62; N -0.10 1.93 -3.02"}, "cell 4": {"from_its_crystal_eV": 0.54, "film's_bonds_changed": {"broken": {"Si–C": 1}}, "neighbours_Å": "C 2.02, Si 2.25", "guest's_Bader_charge_e": -0.58, "cell's_moment_μB": 0, "highest_filled_level": {"over_the_film's_valence_edge_eV": 0.11, "share_on_the_guest": 0.5}, "lowest_empty_level": {"over_the_film's_valence_edge_eV": 2.71, "share_on_the_guest": 0.37}, "atoms_within_3.6_Å_of_the_guest_xyz": "C 1.75 0.84 -0.57; Si -0.77 1.76 1.16; H -2.30 0.76 -0.46; H -0.52 0.41 -2.69; C -2.51 1.19 0.54; H 1.18 -1.11 2.38; Si 2.81 -0.11 0.65; H 0.88 -2.80 -0.10; H 0.22 -2.55 -1.71; Si 1.91 0.60 -2.47; Si 1.60 2.72 -0.40; H -0.71 1.69 2.65; C 2.23 -0.80 2.40; C 1.06 -2.99 -1.17; C 0.24 0.98 -3.26; C 0.10 3.37 0.54"}}}, "+1": {"mean_from_its_crystal_eV": {"r²SCAN": 2.43, "r²SCAN+rVV10": 2.45, "PBEsol": 2.49}, "mean_from_the_free_atom_eV": {"r²SCAN": -3.24, "r²SCAN+rVV10": -3.66, "PBEsol": -3.92, "HSE06": -2.61, "DD-PBE0": -2.51}, "r²SCAN_lowest_sites": {"cell 1": {"from_its_crystal_eV": 2.55, "charge_correction_in_that_eV": 0.26, "film's_bonds_changed": {"broken": {"Si–H": 1, "Si–N": 2}, "made": {"Si–N": 1, "N–H": 1}}, "neighbours_Å": "N 2.27, Si 2.31, Si 2.32", "guest's_Bader_charge_e": -0.88, "cell's_moment_μB": 1.0, "guest's_Hirshfeld_moment_μB": 0.39, "lowest_empty_level": {"over_the_film's_valence_edge_eV": 0.21, "share_on_the_guest": 0.37}, "atoms_within_3.6_Å_of_the_guest_xyz": "N -0.71 -2.04 0.69; Si 0.32 1.82 -1.39; Si -1.43 1.20 1.38; H -0.15 -2.29 1.51; H -2.64 -0.22 -0.73; H -0.51 -2.75 -0.01; N 1.33 2.52 -0.04; H 3.06 0.57 0.23; C -2.18 -0.34 2.29; H -1.94 1.62 -2.00; Si -2.46 -1.77 1.07; H -0.51 -2.43 -2.11; H 1.66 0.59 2.84; C -1.38 2.53 -1.80; C -3.21 -1.13 -0.54; H -1.49 -0.69 3.07; C -0.52 2.70 2.21"}, "cell 2": {"from_its_crystal_eV": 2.78, "charge_correction_in_that_eV": 0.22, "film's_bonds_changed": {"broken": {"Si–H": 1, "Si–C": 1}, "made": {"Si–N": 1}}, "neighbours_Å": "H 1.59, C 2.11, H 2.12, Si 2.27", "guest's_Bader_charge_e": -0.35, "cell's_moment_μB": 1.0, "guest's_Hirshfeld_moment_μB": 0.4, "highest_filled_level": {"over_the_film's_valence_edge_eV": -0.21, "share_on_the_guest": 0.28}, "lowest_empty_level": {"over_the_film's_valence_edge_eV": 0.71, "share_on_the_guest": 0.32}, "atoms_within_3.6_Å_of_the_guest_xyz": "H 1.41 -0.70 0.26; C -1.92 0.59 0.62; H 1.20 0.96 -1.47; Si -0.71 1.48 1.58; H -0.36 -2.35 1.64; H 1.72 -1.21 1.99; C 1.11 0.81 -2.57; N -0.15 -1.86 -2.27; Si -2.59 0.98 -1.07; Si -0.42 -0.23 -3.03; N -1.97 0.39 -2.60; N -0.60 0.85 3.16; H 2.15 -2.40 -0.82; N -2.49 -2.17 -0.44; H 2.00 1.49 2.44; N -0.74 3.18 1.25; Si -1.28 -2.96 -1.44; N 1.61 -1.04 2.98; C -1.18 -2.38 2.36"}, "cell 3": {"from_its_crystal_eV": 2.03, "charge_correction_in_that_eV": 0.26, "film's_bonds_changed": {"broken": {"Si–C": 2, "Si–H": 1}, "made": {"Si–N": 1, "C–H": 1}}, "neighbours_Å": "C 2.10, Si 2.23, Si 2.33", "guest's_Bader_charge_e": -1.14, "cell's_moment_μB": 1.0, "guest's_Hirshfeld_moment_μB": 0.38, "highest_filled_level": {"over_the_film's_valence_edge_eV": 0.06, "share_on_the_guest": 0.31}, "lowest_empty_level": {"over_the_film's_valence_edge_eV": 1.05, "share_on_the_guest": 0.35}, "atoms_within_3.6_Å_of_the_guest_xyz": "C -0.11 -1.03 -1.82; Si -1.38 -1.08 1.37; Si -0.83 1.93 1.00; H -0.34 -2.08 -1.60; H 0.86 -0.97 -2.31; H 1.46 0.87 -2.07; H 2.45 -1.02 1.13; Si -1.56 -0.28 -2.69; H 0.25 -2.65 1.62; H 2.00 2.18 -1.05; N 0.09 1.96 2.46; C 1.55 1.96 -2.03; N -0.76 -2.62 1.72; C -0.65 3.31 -0.20; Si -0.17 2.77 -2.03; N -2.42 1.85 1.62; N -1.63 -0.15 3.06; H 3.23 -0.35 -1.21; C -3.23 -0.92 1.10; H 1.00 2.40 2.43"}, "cell 4": {"from_its_crystal_eV": 2.36, "charge_correction_in_that_eV": 0.25, "film's_bonds_changed": {"broken": {"Si–C": 2}}, "neighbours_Å": "C 2.15, C 2.23, Si 2.36, Si 2.46", "guest's_Bader_charge_e": -0.44, "cell's_moment_μB": 1.0, "guest's_Hirshfeld_moment_μB": 0.46, "lowest_empty_level": {"over_the_film's_valence_edge_eV": 0.04, "share_on_the_guest": 0.39}, "atoms_within_3.6_Å_of_the_guest_xyz": "C 1.05 -0.73 1.73; C 0.80 1.09 -1.78; Si 2.16 0.30 -0.90; Si -1.49 1.94 0.25; H 0.19 -1.28 2.15; H 0.10 -2.69 -1.14; H -1.56 2.05 1.74; N 1.62 2.13 2.02; H -2.94 0.85 -1.41; N 2.76 -1.14 -1.60; Si 0.73 2.95 -1.52; Si 1.80 0.60 2.85; H 1.74 -2.95 0.38; C -3.18 1.28 -0.43; Si 2.40 -2.11 1.40; C 3.36 1.20 0.12"}}}, "+2": {"mean_from_its_crystal_eV": {"r²SCAN": 3.81, "r²SCAN+rVV10": 3.76, "PBEsol": 3.44}, "mean_from_the_free_atom_eV": {"r²SCAN": -1.86, "r²SCAN+rVV10": -2.35, "PBEsol": -2.98, "HSE06": -1.59, "DD-PBE0": -1.54}, "r²SCAN_lowest_sites": {"cell 1": {"from_its_crystal_eV": 4.29, "charge_correction_in_that_eV": 1.09, "film's_bonds_changed": {"broken": {"Si–H": 1, "Si–N": 2}, "made": {"Si–N": 1, "N–H": 1}}, "neighbours_Å": "N 2.14, N 2.15, Si 2.35, Si 2.38", "guest's_Bader_charge_e": -0.36, "cell's_moment_μB": 0, "lowest_empty_level": {"over_the_film's_valence_edge_eV": 0.57, "share_on_the_guest": 0.28}, "atoms_within_3.6_Å_of_the_guest_xyz": "N -0.84 -1.95 0.29; N 0.96 1.91 -0.24; Si -1.72 1.00 1.26; Si 0.04 1.60 -1.77; H -0.25 -2.39 1.00; H -0.67 -2.50 -0.56; H 2.92 0.25 -0.03; H -2.87 -0.42 -1.01; H 1.43 0.31 2.77; C -2.40 -0.58 2.08; C -0.78 2.48 2.06; Si 2.83 1.73 -0.05; H 2.60 -0.75 1.93; Si -2.65 -1.95 0.78; Si 0.20 3.29 0.75; H -1.70 -0.96 2.84; C -1.67 2.23 -2.05; H -2.24 1.33 -2.29"}, "cell 2": {"from_its_crystal_eV": 4.19, "charge_correction_in_that_eV": 1.08, "film's_bonds_changed": {"broken": {"Si–H": 1, "Si–C": 1}, "made": {"Si–N": 1}}, "neighbours_Å": "H 1.56, C 2.06, N 2.27, N 2.29", "guest's_Bader_charge_e": 0.17, "cell's_moment_μB": 0, "lowest_empty_level": {"over_the_film's_valence_edge_eV": 1.5, "share_on_the_guest": 0.31}, "atoms_within_3.6_Å_of_the_guest_xyz": "H 1.29 0.83 0.28; C -1.30 1.37 0.83; N -1.80 -1.36 -0.16; N 0.49 -1.11 -1.94; H 0.25 -1.70 1.92; Si -0.67 -2.29 -1.18; Si -2.00 1.81 -0.85; Si 0.20 0.57 -2.78; H 1.75 1.90 -1.33; Si -0.30 2.29 1.90; N -1.36 1.21 -2.39; Si -2.07 -1.69 1.56; C -0.58 -1.69 2.65; H 2.36 -0.54 2.23; C 1.72 1.61 -2.38; H 2.82 -1.74 -0.53; Si -3.01 0.99 1.43; N -0.03 -3.49 -0.08; Si -3.39 -0.80 -0.86"}, "cell 3": {"from_its_crystal_eV": 2.72, "charge_correction_in_that_eV": 0.86, "film's_bonds_changed": {"broken": {"Si–H": 2}, "made": {"Si–N": 1, "N–H": 1}}, "neighbours_Å": "H 1.57, H 1.73, Si 2.26", "guest's_Bader_charge_e": -0.64, "cell's_moment_μB": 0, "highest_filled_level": {"over_the_film's_valence_edge_eV": -1.2, "share_on_the_guest": 0.48}, "atoms_within_3.6_Å_of_the_guest_xyz": "H 1.53 0.22 -0.29; H -1.63 -0.53 0.19; Si 0.19 1.89 1.23; H -1.70 1.26 -1.13; H 1.23 2.07 -0.92; Si -2.23 0.30 1.39; H -0.65 -2.73 -0.19; H 1.83 0.40 2.27; C -2.09 0.82 -2.04; H 2.57 -1.47 -0.87; H 1.36 -2.14 1.83; H -2.17 -2.14 -0.90; C -1.52 1.92 2.04; N 0.17 -1.01 -3.04; C 1.82 1.49 2.19; H -2.70 -0.05 -1.79; C -1.34 -2.85 -1.03; N 1.58 2.53 -1.76; H 1.94 1.71 -2.31; Si -0.90 0.37 -3.39; N 0.27 3.50 0.46; H 2.66 1.79 1.56"}, "cell 4": {"from_its_crystal_eV": 4.03, "charge_correction_in_that_eV": 1.1, "film's_bonds_changed": {"broken": {"Si–H": 1}}, "neighbours_Å": "H 1.55, H 1.65, N 2.13, N 2.32, Si 2.34", "guest's_Bader_charge_e": 0.04, "cell's_moment_μB": 0, "lowest_empty_level": {"over_the_film's_valence_edge_eV": 1.0, "share_on_the_guest": 0.27}, "atoms_within_3.6_Å_of_the_guest_xyz": "H 0.00 1.00 -1.18; H 0.86 1.29 0.55; N -1.40 -1.38 -0.81; N -0.32 -1.63 1.61; Si -2.34 0.03 0.00; Si 1.55 0.87 2.09; Si -1.18 -2.70 0.43; N 2.10 -2.08 -0.46; H 1.58 0.73 -2.52; Si -1.18 -0.51 2.85; C -2.59 0.38 1.85; H 3.05 -0.53 0.90; C 2.58 -0.61 1.88; Si -0.89 -1.78 -2.60; Si 1.37 -2.06 2.20; H -2.15 2.61 0.23; C 0.30 0.56 3.35; H 2.93 -1.89 0.09; C 2.54 0.23 -2.39; Si 2.37 -1.59 -2.09; H 3.08 0.74 -1.59"}}}, "+3": {"mean_from_its_crystal_eV": {"r²SCAN": 7.01, "r²SCAN+rVV10": 6.91, "PBEsol": 6.4}, "mean_from_the_free_atom_eV": {"r²SCAN": 1.34, "r²SCAN+rVV10": 0.8, "PBEsol": -0.01, "HSE06": 1.68, "DD-PBE0": 1.8}, "r²SCAN_lowest_sites": {"cell 1": {"from_its_crystal_eV": 7.39, "charge_correction_in_that_eV": 1.98, "film's_bonds_changed": {"broken": {"Si–H": 1, "Si–N": 2}, "made": {"Si–N": 1, "N–H": 1}}, "neighbours_Å": "N 2.14, N 2.15, Si 2.35, Si 2.38", "guest's_Bader_charge_e": -0.36, "cell's_moment_μB": 1.0, "atoms_within_3.6_Å_of_the_guest_xyz": "N -0.84 -1.95 0.28; N 0.96 1.91 -0.23; Si -1.71 1.00 1.26; Si 0.04 1.60 -1.76; H -0.25 -2.39 1.00; H -0.67 -2.49 -0.56; H 2.93 0.25 -0.04; H -2.87 -0.41 -1.01; H 1.43 0.30 2.79; C -2.40 -0.58 2.08; Si 2.83 1.73 -0.04; H 2.59 -0.75 1.93; C -0.78 2.48 2.06; Si -2.65 -1.94 0.79; Si 0.20 3.30 0.75; H -1.70 -0.96 2.84; C -1.67 2.23 -2.05; H -2.24 1.33 -2.29"}, "cell 2": {"from_its_crystal_eV": 7.17, "charge_correction_in_that_eV": 2.49, "film's_bonds_changed": {"broken": {"Si–C": 4}, "made": {"Si–N": 1, "C–N": 1, "C–C": 1}}, "neighbours_Å": "Si 2.22, C 2.27, Si 2.29, Si 2.43", "guest's_Bader_charge_e": -1.26, "cell's_moment_μB": 1.0, "guest's_Hirshfeld_moment_μB": 0.2, "lowest_empty_level": {"over_the_film's_valence_edge_eV": -0.48, "share_on_the_guest": 0.21}, "atoms_within_3.6_Å_of_the_guest_xyz": "Si -2.11 -0.20 -0.66; C -0.68 1.37 -1.68; Si -0.21 1.49 1.73; Si 0.02 -1.98 1.42; H 0.26 1.34 -2.23; N 1.71 -1.58 1.32; N 2.32 1.14 0.93; N 0.04 -1.85 -2.21; N -1.67 0.35 -2.34; H 2.88 0.90 0.12; Si 2.26 -0.12 2.17; Si -1.18 -2.76 -1.32; C 0.83 0.58 3.12; C -1.19 2.73 -1.40; N 0.10 3.14 1.14; C -0.58 -3.37 0.32; N -1.73 1.59 2.51; N -2.73 -1.85 -1.04; C -3.35 0.88 -0.02; H 3.17 -1.34 -0.79; Si -0.56 -0.70 -3.42"}, "cell 3": {"from_its_crystal_eV": 6.16, "charge_correction_in_that_eV": 2.2, "film's_bonds_changed": {"broken": {"Si–H": 2}, "made": {"Si–N": 1, "N–H": 1}}, "neighbours_Å": "H 1.56, H 1.74, H 1.86, Si 2.33", "guest's_Bader_charge_e": -0.24, "cell's_moment_μB": 1.0, "guest's_Hirshfeld_moment_μB": 0.56, "lowest_empty_level": {"over_the_film's_valence_edge_eV": -1.66, "share_on_the_guest": 0.46}, "atoms_within_3.6_Å_of_the_guest_xyz": "H 1.43 0.34 -0.53; H -1.55 -0.66 0.45; H -1.09 1.06 -1.07; Si 0.21 1.92 1.29; C -1.77 0.68 -1.91; Si -2.27 0.27 1.50; H -0.53 -2.77 -0.17; H 1.27 2.43 -0.80; H -2.37 -0.17 -1.60; H 1.83 0.34 2.31; H -2.04 -2.15 -0.86; H 2.69 -1.44 -0.86; H 1.40 -2.17 1.83; C -1.49 1.89 2.07; C 1.84 1.43 2.18; N 0.29 -1.05 -3.06; C -1.23 -2.86 -1.00; H 1.94 1.68 -2.12; H -2.41 1.56 -1.99; H 2.67 1.69 1.52; Si -0.76 0.33 -3.42; N 0.33 3.48 0.49; N 1.65 2.60 -1.73"}, "cell 4": {"from_its_crystal_eV": 7.32, "charge_correction_in_that_eV": 2.26, "film's_bonds_changed": {"broken": {"Si–H": 1}}, "neighbours_Å": "H 1.55, H 1.65, N 2.13, N 2.32, Si 2.35", "guest's_Bader_charge_e": 0.05, "cell's_moment_μB": 1.0, "atoms_within_3.6_Å_of_the_guest_xyz": "H -0.01 1.01 -1.17; H 0.86 1.29 0.55; N -1.40 -1.39 -0.81; N -0.31 -1.64 1.61; Si -2.35 0.02 0.00; Si 1.56 0.87 2.09; Si -1.17 -2.71 0.43; N 2.10 -2.09 -0.45; H 1.57 0.72 -2.53; Si -1.17 -0.52 2.84; C -2.59 0.37 1.84; H 3.06 -0.54 0.90; C 2.59 -0.62 1.88; Si -0.90 -1.77 -2.59; Si 1.38 -2.06 2.20; H -2.14 2.60 0.22; C 0.31 0.55 3.34; C 2.53 0.24 -2.38; H 2.94 -1.90 0.09; Si 2.36 -1.58 -2.07; H 3.06 0.75 -1.58; Si -2.22 2.28 1.67"}}}}, "doubts": ["Some of these results are doubtful; see the notes after them."], "notes_on_the_results": {"doubts": ["At charge +2 in cell 4, the film ends 0.07 eV lower in r²SCAN once the guest is taken out again, and that gain isn't counted.", "At charge +3 in cell 1, in r²SCAN, r²SCAN+rVV10, PBEsol, HSE06 and DD-PBE0, a hole lies in the film, or in a new bond between its anions.", "At charge +3 in cell 4, in r²SCAN, r²SCAN+rVV10, PBEsol, HSE06 and DD-PBE0, a hole lies in the film, or in a new bond between its anions.", "At charge +3 in cell 4, the film ends 0.07 eV lower in r²SCAN once the guest is taken out again, and that gain isn't counted.", "At charge +3, the cells' sites rank quite differently in DD-PBE0 than in r²SCAN, so the mean there is probably too high, and its levels unsure."]}, "run_times": ["the guest's starting places, by geometry alone, 4 runs: 12 to 28 s each on 4 vCPUs (AMD EPYC 9755, Intel Xeon).", "relaxations with a learned potential, and not DFT, 40 runs (141 atoms): 6 to 36 s each on one shared H100.", "relaxations at each charge, in r²SCAN at the searches' cutoff, in our DFT code, 4 runs (141 atoms): 159 to 191 s each on one H100.", "relaxations at each charge, in r²SCAN at the searches' cutoff, in our DFT code, 5 runs (141 atoms): 131 to 340 s each on 4 vCPUs (AMD EPYC 9755).", "single points in r²SCAN, then r²SCAN+rVV10, then PBEsol, with the search for lower states, in our DFT code, 24 runs (140 to 141 atoms): 51 to 469 s each on 8 vCPUs (AMD EPYC, AMD EPYC 9755).", "single points in HSE06, then DD-PBE0, with the search for lower states, in our DFT code, 4 runs (140 atoms): 12 to 20 s each on one H200.", "relaxations of the film with the guest taken out, in r²SCAN at the searches' cutoff, in our DFT code, 4 runs (140 atoms): 390 to 1,104 s each on 4 vCPUs (AMD EPYC 9755).", "single points in r²SCAN, with the search for lower states, in our DFT code, 4 runs (140 atoms): 116 to 375 s each on 8 vCPUs (AMD EPYC 9755).", "single points in HSE06, then DD-PBE0, with the search for lower states, in our DFT code, 20 runs (141 atoms): 22 to 63 s each on one H100.", "the free atom in r²SCAN, in our DFT code (1 atoms): 597 s on 8 vCPUs (Intel Xeon).", "the free atom in r²SCAN+rVV10, in our DFT code (1 atoms): 1,055 s on 8 vCPUs (Intel Xeon).", "the free atom in PBEsol, in our DFT code (1 atoms): 42 s on 8 vCPUs (AMD EPYC).", "the free atom in HSE06, in our DFT code (1 atoms): 280 s on 8 vCPUs (Intel Xeon).", "the free atom in DD-PBE0, in our DFT code (1 atoms): 137 s on 8 vCPUs (Intel Xeon).", "the guest's own crystal, relaxed in r²SCAN, in our DFT code (1 atoms): 18 s on 8 vCPUs (Intel Xeon).", "the guest's own crystal, relaxed in r²SCAN+rVV10, in our DFT code (1 atoms): 19 s on 8 vCPUs (Intel Xeon).", "the guest's own crystal, relaxed in PBEsol, in our DFT code (1 atoms): 13 s on 8 vCPUs (Intel Xeon)."]}